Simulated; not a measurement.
{"formula": "Cs2TlCl5", "space_group": "Pnma", "property": "lattice thermal conductivity", "of": {"temperature_K": 300}, "method": {"name": "harmonic phonons by finite displacements in r²SCAN+rVV10", "program": "Our DFT code for the forces and phonopy 4.13 for the interpolation, with our own scripts for the force constants and sums", "known_error": "In our tests of r²SCAN, 11 of 136 crystals with a measured structure had an imaginary mode, and in 7 crystals whose lowest mode was at 20i to 73i cm⁻¹, VASP's lay within 9 cm⁻¹ of it."}, "notes": ["The vibrations are calculated without spin–orbit coupling, which can shift them with such heavy atoms.", "The remaining notes are on the crystal's structure and ground state.", "The gap of a halide in r²SCAN+rVV10 is typically 25 to 35% too narrow, by our tests."], "values": {"conductivity_W_per_m_K": null}, "structure": {"cell": {"a": 9.239, "b": 7.426, "c": 14.923}, "sites": [["Cs", "4c", 0.0319, 0.25, 0.2026], ["Cs", "4c", 0.3245, 0.25, 0.9211], ["Tl", "4c", 0.3107, 0.25, 0.5706], ["Cl", "4a", 0, 0, 0], ["Cl", "4c", 0.1978, 0.25, 0.4144], ["Cl", "4c", 0.4777, 0.25, 0.7033], ["Cl", "8d", 0.1537, 0.5096, 0.6246]], "relaxed_in": "r²SCAN+rVV10", "starting_structure": "a measured one from the Crystallography Open Database"}, "ground_state": {"method": "r²SCAN+rVV10", "program": "our DFT code", "energy_above_hull_meV_per_atom": 0, "magnetic_order": "none"}, "notes_on_the_results": {"notes": ["No conductivity was calculated, since the Boltzmann equation needs every phonon to be real.", "There are imaginary modes at 1 of the 8 wavevectors that were calculated. The lowest calculated mode is 13i cm⁻¹ at Γ. It has 47% of its kinetic energy on Cs, 36% on Cl and 17% on Tl. So the crystal would probably distort at 0 K, unless zero-point motion prevents it. Heat can make such a structure stable, which harmonic phonons can't show."]}, "run_times": {"this_property": ["Our DFT code, r²SCAN+rVV10 single point, 130 runs: from 16 s (32 atoms, 32 k-points) to 73 s (64 atoms, 16 k-points) on 16 vCPUs (AMD EPYC), summing to 92 min.", "Our DFT code, r²SCAN DFPT permittivity and Born charges with their ground state (32 atoms, 18 k-points, further k-points of its own for the field's response): 37 s on 16 vCPUs (AMD EPYC).", "phonopy, phonon spectrum and thermal properties from given force constants (32 atoms): 5 s on 4 vCPUs (AMD EPYC).", "phonopy, phonon density of states from given force constants (32 atoms): 2 s on 4 vCPUs (AMD EPYC).", "Together these used 25 vCPU-hours."]}}